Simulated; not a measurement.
{"formula": "Ca5(AsO4)3F", "space_group": "P-1", "property": "surface energy and band edges", "of": {"face": "(0 0 1)", "terminations": ["O, with O at 0.16 Å, O at 0.29 Å and As at 0.79 Å beneath it as cut", "O, with O at 0.45 Å and 2 Ca at 0.61 Å beneath it as cut"]}, "method": {"name": "r²SCAN on a slab", "program": "dft"}, "notes": ["The cut breaks 13.5 Ca–O (2.41 to 2.84 Å), 3.0 Ca–F (2.30 to 2.31 Å) and 1.5 As–O (1.68 Å) bonds per nm², for the two new faces together.", "The slab's two sides differ, so its energy and stress are their means, and any pair of numbers is in the order of the terminations.", "The slab is bare and stoichiometric. A learned potential (PET-OMat) chose its cut.", "The remaining notes are on the crystal's structure and ground state.", "The gap in r²SCAN is typically 20 to 30% too narrow, by our tests."], "caution": "Some of these results are doubtful; see the notes after them.", "structure": {"cell": {"a": 6.98, "b": 9.558, "c": 9.653, "alpha": 60.55, "beta": 88.09, "gamma": 89}, "sites": [["Ca", "2i", 0.0022, 0.311, 0.3455], ["Ca", "2i", 0.2328, 0.749, 0.2477], ["Ca", "2i", 0.2442, 0.0077, 0.7556], ["Ca", "2i", 0.2665, 0.228, 1.006], ["Ca", "2i", 0.4958, 0.3563, 0.3006], ["As", "2i", 0.2258, 0.6283, 0.9735], ["As", "2i", 0.2631, 0.3891, 0.6303], ["As", "2i", 0.2632, 0.9737, 0.3959], ["O", "2i", 0.0509, 0.7679, 0.8981], ["O", "2i", 0.0515, 0.903, 0.3746], ["O", "2i", 0.0981, 0.2774, 0.7727], ["O", "2i", 0.2188, 0.5186, 0.879], ["O", "2i", 0.2161, 0.5191, 0.1737], ["O", "2i", 0.2116, 0.5877, 0.5324], ["O", "2i", 0.2575, 0.1745, 0.3125], ["O", "2i", 0.2789, 0.3125, 0.5065], ["O", "2i", 0.2956, 0.8757, 0.595], ["O", "2i", 0.4271, 0.9248, 0.2954], ["O", "2i", 0.4364, 0.7278, 0.9141], ["O", "2i", 0.4625, 0.3695, 0.7343], ["F", "2i", 0.2556, 0.9821, 0.0063]], "relaxed_in": "r²SCAN", "starting_structure": "a measured one from the Crystallography Open Database", "slab": {"atoms": 126, "thickness_A": 25.2, "surface_cell": {"a": 6.98, "b": 9.56, "gamma": 89.0}}}, "values": {"mean_surface_energy_J_per_m2": null, "ionisation_energy_eV": null, "electron_affinity_eV": null}, "ground_state": {"method": "r²SCAN", "program": "dft", "energy_above_hull_meV_per_atom": 0, "magnetic_order": "none"}, "notes_on_the_results": {"notes": ["As cut, the slab has an electric field inside, from a polar cut or from charge that passes between its sides, and it wasn't relaxed. Another termination of this face needn't have one. Such a field tilts a slab's levels, and makes its energy depend on its thickness. So its figures are unreliable, and none is given as a value."], "on_the_method": {"known_error": "None applies, since it gives no value."}}, "run_times": {"this_property": ["The learned potential PET-OMat, first guess at the structure, which DFT may not use (42 atoms): 17 s on 4 vCPUs (AMD EPYC).", "The learned potential PET-OMat, screening and relaxations of candidate slabs, 3 runs (at most 128 atoms): from 2.8 min (1 face) to 18 min (12 faces) on 16 vCPUs (AMD EPYC), summing to 25 min.", "r²SCAN relaxation in a fixed cell, 8 runs (cell with vacuum): from 38 s (84 atoms, 4 k-points, 5 steps) to 2.6 min (126 atoms, 12 k-points, 8 steps) on 16 vCPUs (AMD EPYC), summing to 10 min.", "r²SCAN single point, 19 runs: from 13 s (42 atoms, 3×3×3 k-mesh) to 9.6 min (126 atoms, 48 k-points, cell with vacuum) on 16 vCPUs (AMD EPYC), summing to 26 min.", "r²SCAN single point with band energies, 6 runs: from 9 s (42 atoms, 12 k-points, bands at 1 k-point) to 3.6 min (126 atoms, 15 k-points, bands at 17 k-points, cell with vacuum) on 16 vCPUs (AMD EPYC), summing to 12 min.", "HSE06 single point with band energies (42 atoms, 12 k-points, bands at 1 k-point): 35 s on 16 vCPUs (AMD EPYC).", "HSE06 single point, 4 runs (84 atoms, cell with vacuum): from 2.1 min (4 k-points) to 3.6 min (6 k-points) on 16 vCPUs (AMD EPYC), summing to 11 min.", "Together these used 23 vCPU-hours.", "These runs were for 5 cuts of its faces together."]}}